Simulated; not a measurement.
{"formula": "HfW2O8", "space_group": "P2_13", "property": "point defect", "of": {"defect": "interstitial O"}, "method": {"name": "r²SCAN supercell at one k-point, searched from several starting structures in PBEsol, corrected for its size, and set against HSE06's band edges", "program": "VASP 6.6.1, with our DFT code for the band edges and the permittivity, and pydefect 0.10.1 for the correction"}, "notes": ["Each charge's spin was chosen at a k-point that splits degenerate levels, and in PBEsol unless another came close there, so a higher one may be the true one. Only its likeliest places were calculated, so a lower one may have been missed. Only the nearest neighbours are listed, so longer bonds may be left out. In such a compound of W, HSE06's gap may be too wide as well as too narrow, and the levels' depths err with it. The edges' error also passes into the formation energies of charged states, and of those with a shallow or localised carrier.", "The remaining notes are on the crystal's structure and ground state.", "In a wide-gap oxide of Ti, V, Nb, Ta, Mo or W, the gap in r²SCAN is typically 0 to 15% below the measured edge of absorption, by our tests."], "structure": {"cell": {"a": 9.171}, "sites": [["Hf", "4a", 0.2515, 0.2515, 0.2515], ["W", "4a", 0.5913, 0.5913, 0.5913], ["W", "4a", 0.8509, 0.8509, 0.8509], ["O", "4a", 0.4834, 0.4834, 0.4834], ["O", "4a", 0.7418, 0.7418, 0.7418], ["O", "12b", 0.038, 0.8069, 0.8178], ["O", "12b", 0.0446, 0.3028, 0.188]], "relaxed_in": "r²SCAN", "starting_structure": "a calculated one from the Materials Project"}, "values": {"host_band_gap_eV": 5.44, "stable_charges": [2, 1, 0, -2], "transition_levels": [{"charges": "+2/+1", "above_valence_band_eV": 1.67, "below_conduction_band_eV": 3.77}, {"charges": "+1/0", "above_valence_band_eV": 2.01, "below_conduction_band_eV": 3.43}, {"charges": "0/-2", "above_valence_band_eV": 2.76, "below_conduction_band_eV": 2.68}], "formation_energy_with_fermi_level_at_valence_band_top_eV": {"+2": -1.46, "+1": 0.21, "0": 2.22, "-1": 5.32, "-2": 7.75}, "formation_energy_with_fermi_level_in_mid_gap_eV": 2.22, "growth_for_these_energies": {"favours_the_defect": "most", "chemical_potentials_from_elements_at_0_K_eV": {"O": -1.1}, "in_equilibrium_with": ["the phases into which the crystal would decompose, in its place", "O₂ gas at 1000 K and 1 bar"]}, "opposite_growth": {"chemical_potentials_from_elements_at_0_K_eV": {"O": -2.29}, "in_equilibrium_with": ["the phases into which the crystal would decompose, in its place", "solid WO₃ from the Materials Project", "solid W₉O₂₆ (structure by analogy)"], "adds_to_formation_energy_eV": 1.19}, "unpaired_electrons": {"+2": 2, "+1": 1, "0": 0, "-2": 0}, "capture_of_a_carrier": {"charge_before": -1, "captures": "electron", "zero_phonon_line_eV": 3.01, "relaxation_energy_eV": 1.63, "mean_phonon_energy_meV": 56, "huang_rhys_factor": 29.3, "classical_barrier_to_nonradiative_capture_eV": 0.29, "emission_peak_if_radiative_eV": 1.37, "emission_width_at_300_K_eV": 0.8}}, "ground_state": {"method": "r²SCAN", "program": "our DFT code", "energy_above_hull_meV_per_atom": 40, "magnetic_order": "none"}, "notes_on_the_results": {"notes": ["Charges from +2 to −2 were calculated, in a supercell of 88 atoms whose images lie 13.0 Å apart. There, at one mean-value k-point, away from Γ, VASP relaxed 18 defect structures with PBEsol, and then, with r²SCAN, the best at each charge that the defect held. A relaxation stops, often at its first step in the second functional, once it is predicted to gain under 4 meV more in the first or 8 meV in the second, and that gain is counted. One that runs out of steps may have up to 50 meV left. The size correction (after Kumagai and Oba) uses a static permittivity of 10.3.", "Aligned by the mean electrostatic potential, HSE06's valence-band top lies 0.69 eV below r²SCAN's, and its conduction-band bottom 0.42 eV above r²SCAN's, whose gap is 4.33 eV with the supercell's settings. These values leave out spin–orbit coupling, which narrows the ground state's gap by 0.07 eV. Unless it is said below, a deep level stays put while those edges move, so its depth changes by that edge's shift.", "The level (0/−2) takes more than one electron at once (negative U), and there the charge −1 lies 0.33 eV higher.", "At a charge of −2, it has 2 W at 1.86 to 2.02 Å, and one O atom has moved 1.4 Å away from it. At a charge of 0, it has 1 O at 1.50 Å. At a charge of +1, with one unpaired electron and 92% of the atoms' spin on two O, it has 1 O at 1.35 Å. At a charge of +2, with two unpaired electrons and 93% of the atoms' spin on two O, it has 1 O at 1.23 Å, and one W atom has moved 0.7 Å away from it.", "These energies put the crystal 40 meV per atom above its competing phases of other formulas, so it is taken as level with them, which narrows the chemical potentials' range or fixes them. From its element at 0 K, whatever else that would form, it costs 1.10 eV less.", "At a charge of −1 the defect can capture an electron from the conduction-band bottom, which frees 3.01 eV. The atoms then move, by 4.3 amu^½ Å in mass-weighted distance, and give 1.63 eV to phonons, so the emission peaks at 1.37 eV. Of that relaxation, 0.40 eV is the correction for the cell's size, mostly for the ions' polarisation beyond it. The motion and its forces are only those within the cell. By the forces that set off that motion, the phonons' mean energy is 56 meV, and so the Huang–Rhys factor is 29. That makes the band 0.71 eV wide at half its height in the cold, and 0.80 eV at 300 K. The two states' parabolas cross 0.29 eV up, which is the classical barrier to capture without light. Any error in HSE06's gap passes into these energies. This capture is at the level (−1/−2), 2.43 eV above the valence-band top and 3.01 eV below the conduction-band bottom. That isn't among the levels above, since the state at a charge of −1 misses being stable by 0.33 eV where it comes nearest. In that state, with one unpaired electron and 81% of the atoms' spin on two O, it has 2 W at 1.91 to 2.20 Å and 1 O at 2.26 Å, and one O atom has moved 1.3 Å away from it. Stiff modes rule the phonons' mean energy, so the Huang–Rhys factor is a lower bound. The electron is taken from its band's edge, though by this method it first traps itself in this crystal, by 0.66 eV, which would lower the zero-phonon line by as much. In our tests in GaN, this method's emission peaks were 0.15 to 0.9 eV too low.", "O₂ is taken as no richer than at 1000 K and 1 bar, and all else is at 0 K. With the Fermi level less than 0.73 eV above the valence-band top, or less than 1.57 eV below the conduction-band bottom, its energy is below zero, so it would form until it had pushed the Fermi level back."], "on_the_method": {"known_error": "This sort of defect wasn't checked systematically, but donors' levels deeper than 0.1 eV were 0.4 eV from measured ones on average, and anion vacancies' 0.6 eV; formation energies were 0.5 eV off for Schottky and Frenkel pairs, nearly all in halides, and a like calculation of neutral oxygen vacancies was 0.8 eV off."}}, "run_times": {"this_property": ["Our DFT code, HSE06 single point with band energies (44 atoms, 2×2×2 k-mesh, bands at 1 k-point): 3.5 min on 16 vCPUs (AMD EPYC).", "Our DFT code, r²SCAN single point with band energies (44 atoms, 32 k-points, bands at 4 k-points): 16 s on 16 vCPUs (AMD EPYC).", "Our DFT code, r²SCAN DFPT Γ-point phonons, permittivity and Born charges with their ground state (44 atoms, 3×3×3 k-mesh, further k-points of its own for the field's response): 4.9 min on 16 vCPUs (AMD EPYC).", "pydefect, finite-size charge corrections, 19 runs: 2 to 3 s each on 4 vCPUs, summing to 42 s.", "Its runs, timed or not, include those on the perfect crystal, and any on an element, but not those behind its hull of competing phases."]}}